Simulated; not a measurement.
{"formula": "C3H7NO4", "space_group": "Pna2_1", "property": "effective masses", "method": {"name": "r²SCAN+rVV10 without spin–orbit coupling or phonons, as the bare bands' conductivity masses, averaged over each edge's carriers at 300 K", "program": "The DFT code and BoltzTraP2 26.3.1"}, "notes": ["A carrier's mass is the harmonic mean over directions.", "The distance to the next band is the least at one k-point, among the states within 0.1 eV of the edge.", "Coordinates of k are in the reciprocal axes of the conventional cell.", "The remaining notes are on the crystal's structure and ground state.", "In a crystal of molecules, the gap in r²SCAN+rVV10 was typically 35 to 45% narrower than by G₀W₀ in our tests."], "caution": "Some of these results are doubtful; see the notes after them.", "structure": {"cell": {"a": 10.227, "b": 6.191, "c": 8.189}, "sites": [["C", "4a", 0.0488, 0.1208, 0], ["C", "4a", 0.1857, 0.1407, 0.0694], ["C", "4a", 0.2386, 0.9263, 0.1319], ["H", "4a", 0.0176, 0.9488, 0.59], ["H", "4a", 0.0455, 0.3787, 0.8594], ["H", "4a", 0.0538, 0.0125, 0.895], ["H", "4a", 0.0783, 0.5089, 0.5965], ["H", "4a", 0.1797, 0.8702, 0.2348], ["H", "4a", 0.2299, 0.8086, 0.0329], ["H", "4a", 0.2468, 0.7111, 0.4812], ["O", "4a", -0.0028, 0.325, 0.955], ["O", "4a", 0.1051, 0.2624, 0.3202], ["O", "4a", 0.1305, 0.4454, 0.6854], ["O", "4a", 0.2407, 0.9492, 0.7076], ["N", "4a", 0.183, 0.2972, 0.21]], "relaxed_in": "r²SCAN+rVV10", "starting_structure": "a measured one from the Crystallography Open Database"}, "values": {"electron_mass_mₑ": 4.5, "electron_masses_by_direction_mₑ": {"along b": 2.5, "along a": 6.2, "along c": 9.7}, "electron_density_of_states_mass_mₑ": 4.6, "effective_density_of_conduction_states_at_300_K_per_cm3": 2.5e+20, "conduction_bottom_at": "Γ", "distance_to_the_next_conduction_band_eV": 0.0, "hole_mass_mₑ": 16, "hole_masses_by_direction_mₑ": {"along c": 10, "along b": 18, "along a": 32}, "hole_density_of_states_mass_mₑ": 19, "effective_density_of_valence_states_at_300_K_per_cm3": 2e+21, "valence_top_at": "near k = (0.36, 0, 0)", "distance_to_the_next_valence_band_eV": 0.0}, "ground_state": {"method": "r²SCAN+rVV10", "program": "dft", "energy_above_hull_meV_per_atom": 410, "magnetic_order": "none"}, "notes_on_the_results": {"notes": ["HSE06 puts the valence top at zone-boundary point k = (0, 0.5, 0.5), so the holes' masses may differ from these.", "The remaining notes are on the crystal's structure and ground state.", "Its volume ends 7% smaller than in the measured structure from which it began. The calculation leaves out thermal and zero-point expansion."], "on_the_method": {"known_error": "We have no test on crystals of molecules or on bands as narrow as its electrons' and holes', whose masses depend strongly on the functional, and whose real carriers often hop as small polarons."}}, "run_times": {"this_property": ["r²SCAN+rVV10 single point with band energies, 6 runs (60 atoms, 24 k-points): from 12 s (bands at 1 k-point) to 1.7 min (bands at 320 k-points) on 16 vCPUs (AMD EPYC), summing to 5.2 min.", "BoltzTraP2, band interpolation and Boltzmann transport (60 atoms, 12 bands, 251 irreducible k-points): 3 s on 4 vCPUs (AMD EPYC).", "Together these used 84 vCPU-minutes."]}}